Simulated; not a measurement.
{"formula": "Mg", "space_group": "P6_3/mmc", "property": "the elastic constants, and the bulk, shear and Young's moduli", "method": {"name": "small strains, starting from the crystal as relaxed in RPBE", "program": "our DFT code", "run_in": "RPBE", "as_run": ["Our DFT code strained the relaxed crystal, in RPBE."], "in_general": "The cell is strained slightly along each independent direction, its atoms are relaxed, and the elastic constants are read from the stresses, in the ground state's own method and magnetic order. The moduli are Hill's means for a dense polycrystal at 0 K. They say how a perfect crystal gives at first, and nothing of when it yields or breaks. Our DFT code, VASP or ABINIT gives the forces and stresses, and our own scripts fit the constants to them. Outside our DFT code they also relax the atoms, and they correct VASP's stress for its cutoff."}, "notes": ["Our DFT code strained the relaxed crystal, in RPBE."], "values": {"bulk_modulus_in_GPa": 34, "shear_modulus_in_GPa": 18, "Young's_modulus_in_GPa": 45}, "structure": {"cell": {"a": 3.23, "c": 5.247}, "sites": [["Mg", "2c", "1/3", "2/3", 0.25]], "relaxed_in": "RPBE", "starting_structure": "a measured one from the Crystallography Open Database"}, "notes_on_the_results": {"notes": ["Elastic constants in GPa (atoms relaxed under strains of about 2%, x along a and y in the plane of a and b): C₁₁ = 58.8, C₁₂ = 25.2, C₁₃ = 20.1, C₃₃ = 61.7, C₄₄ = 17.1.", "A polycrystal, by Hill's mean: bulk modulus 34.4 GPa, shear modulus 17.7 GPa, Young's modulus 45.4 GPa, Poisson's ratio 0.28."]}, "run_times": {"this_calculation": ["Our DFT code, RPBE relaxation in a fixed cell for the elastic constants, 2 runs (2 atoms, 10,000 k-points, 1 step): 3 s each on 4 vCPUs (AMD EPYC).", "Our DFT code, RPBE relaxation in a fixed cell for the elastic constants, 2 runs (2 atoms, 10,000 k-points, 3 steps): 8 to 10 s each on 16 vCPUs (AMD EPYC).", "Together these used 5.2 vCPU-minutes."]}}